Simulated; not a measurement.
{"formula": "Y2Ag3Al5", "space_group": "Ibam", "property": "plasma frequency and Fermi velocity", "method": {"name": "r²SCAN", "program": "The DFT code and BoltzTraP2 26.3.1", "known_error": "In our tests on 28 metals, its plasma frequencies missed the measured ones by 13% in the median and were mostly too high, most of all in the magnets Fe and FeSn, at 1.7 and 2.6 times the measured."}, "notes": ["BoltzTraP2 interpolated the bands from 1718 irreducible k-points. The sums over the Fermi surface are at 300 K, without spin–orbit coupling. The plasma frequency is Drude's, unscreened. All electrons are taken to have one mean free path λ, which isn't calculated. Correlations that make electrons heavier are left out."], "values": {"plasma_frequency_eV": 4.01, "rms_fermi_velocity_1e5_m_per_s": 5.94, "resistivity_times_mean_free_path_1e-16_ohm_m2": 19.5, "lowest_plasma_frequency_eV": 3.79, "highest_plasma_frequency_eV": 4.34, "resistivity_times_mean_free_path_along_best_axis_1e-16_ohm_m2": 17.6, "resistivity_times_mean_free_path_along_worst_axis_1e-16_ohm_m2": 21.4}, "structure": {"cell": {"a": 10.918, "b": 11.973, "c": 6.02}, "sites": [["Y", "8j", 0.2426, 0.3709, 0], ["Ag", "4a", 0, 0, 0.25], ["Ag", "8j", 0.1297, 0.6286, 0], ["Al", "4b", 0.5, 0, 0.25], ["Al", "8g", 0, 0.2421, 0.25], ["Al", "8j", 0.145, 0.1161, 0]], "relaxed_in": "r²SCAN", "starting_structure": "a calculated one from the Alexandria database"}, "ground_state": {"method": "r²SCAN", "program": "dft", "energy_above_hull_meV_per_atom": 34, "magnetic_order": "none"}, "notes_on_the_results": {"notes": ["The plasma frequency is 4.34 eV along b, 3.89 along c and 3.79 along a, with a root mean square of 4.01. On their own k-mesh, these sums have 0.34 states per eV and atom at the Fermi level.", "The resistivity times λ is 17.6 × 10⁻¹⁶ Ω m² along b, 19.8 along c and 21.4 along a, with a harmonic mean of 19.5."]}, "run_times": {"this_property": ["r²SCAN single point with band energies, 10 runs (20 atoms, 144 k-points): from 11 s (bands at 51 k-points) to 65 s (bands at 859 k-points) on 16 vCPUs, summing to 6.8 min.", "BoltzTraP2, band interpolation and Boltzmann transport, 5 runs (20 atoms, 9 bands): from 3 s (51 irreducible k-points) to 20 s (1,718 irreducible k-points) on 4 vCPUs (AMD EPYC), summing to 41 s.", "Together these used 1.9 vCPU-hours."]}}